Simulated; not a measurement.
{"formula": "In3Sn2Bi", "space_group": "P2_1/m", "property": "plasma frequency and Fermi velocity", "method": {"name": "r²SCAN", "program": "The DFT code and BoltzTraP2 26.3.1", "known_error": "In our tests on 28 metals, its plasma frequencies missed the measured ones by 13% in the median and were mostly too high, most of all in the magnets Fe and FeSn, at 1.7 and 2.6 times the measured."}, "notes": ["BoltzTraP2 interpolated the bands from 9934 irreducible k-points. The sums over the Fermi surface are at 300 K, without spin–orbit coupling. The plasma frequency is Drude's, unscreened. All electrons are taken to have one mean free path λ, which isn't calculated. Correlations that make electrons heavier are left out.", "The remaining notes are on the crystal's structure and ground state.", "r²SCAN puts grey tin, the reference for Sn, about 0.1 eV per atom too far below white tin, the metal (against the real difference in Mehl et al., arXiv:2010.07168). So a metal's formation energy can be about 0.1 eV too high for each Sn atom, as our fit to measured intermetallics also finds, with a wide scatter. That changes its energy above the hull only where elemental Sn is a competing phase."], "caution": "The crystal's structure or ground state is in some doubt; see the notes after the results.", "structure": {"cell": {"a": 7.127, "b": 5.728, "c": 8.86, "beta": 110.91}, "sites": [["In", "2e", 0.0861, 0.25, 0.459], ["In", "2e", 0.7482, 0.25, 0.135], ["In", "2e", 0.7559, 0.25, 0.6215], ["Sn", "2e", 0.0724, 0.25, -0.0314], ["Sn", "2e", 0.4025, 0.25, 0.2913], ["Bi", "2e", 0.4166, 0.25, 0.7915]], "relaxed_in": "r²SCAN", "starting_structure": "a calculated one from the Alexandria database"}, "values": {"plasma_frequency_eV": 6.19, "rms_fermi_velocity_1e5_m_per_s": 9.55, "resistivity_times_mean_free_path_1e-16_ohm_m2": 13.1, "lowest_plasma_frequency_eV": 5.51, "highest_plasma_frequency_eV": 6.98, "resistivity_times_mean_free_path_along_best_axis_1e-16_ohm_m2": 11.1, "resistivity_times_mean_free_path_along_worst_axis_1e-16_ohm_m2": 15.1}, "ground_state": {"method": "r²SCAN", "program": "dft", "energy_above_hull_meV_per_atom": 71, "magnetic_order": "none"}, "notes_on_the_results": {"notes": ["The plasma frequency is 6.98 eV along b, 5.98 at 5° from [10−1] and 5.51 at 9° from [101], with a root mean square of 6.19. On their own k-mesh, these sums have 0.45 states per eV and atom at the Fermi level.", "The resistivity times λ is 11.1 × 10⁻¹⁶ Ω m² along b, 13.9 at 2° from [10−1] and 15.1 at 15° from [101], with a harmonic mean of 13.1.", "The remaining notes are on the crystal's structure and ground state.", "The crystal's relaxation moved far from the starting structure."]}, "run_times": {"this_property": ["r²SCAN single point with band energies, 17 runs (12 atoms, 144 k-points): from 15 s (bands at 320 k-points) to 3.3 min (bands at 1,656 k-points) on 16 vCPUs, summing to 22 min.", "BoltzTraP2, band interpolation and Boltzmann transport, 4 runs (12 atoms, 9 bands): from 8 s (70 irreducible k-points) to 16 s (1,280 irreducible k-points) on 4 vCPUs (AMD EPYC), summing to 49 s.", "BoltzTraP2, band interpolation and Boltzmann transport, 2 runs (12 atoms, 9 bands): 34 s (3,473 irreducible k-points) and 3.9 min (9,934 irreducible k-points) on 32 vCPUs (AMD EPYC).", "Together these used 8.3 vCPU-hours."]}}